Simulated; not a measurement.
{"formula": "CrB", "space_group": "Cmcm", "property": "Bader charges", "method": {"name": "r²SCAN, with Bader's analysis of the density", "program": "our DFT code", "known_error": "In our tests on over 100 crystals, our DFT code's and VASP's mean charges of an element differed by 0.01 e in the median, and by about 0.3 e at most, in perchlorates, where our DFT code's match a calculation with all the electrons."}, "notes": ["A Bader charge is not an oxidation state: in a salt it's usually smaller, and in an alloy it also counts how the atoms share the space.", "Our own script averages the atoms' charges, and gives any maximum of the density on a bond between two like atoms of a non-metal or metalloid to those atoms.", "Electrons between the atoms, as in an electride, count as an atom's unless the density has a maximum there.", "The remaining notes are on the crystal's structure and ground state.", "A real form can lie above another if it is made at high pressure or temperature. DFT can also misrank two forms, as r²SCAN puts rutile above anatase, and hcp Co above bcc.", "r²SCAN puts the magnetic metals Cr, Fe and Co too low in energy beside many of their compounds, so one that has been made can seem unstable, most of all where that element is among its competing phases."], "caution": "The crystal's structure or ground state is in some doubt; see the notes after the results.", "values": {"mean_charges_e": {"Cr": 0.84, "B": -0.84}, "mean_basin_volumes_Å3": {"Cr": 8.7, "B": 7.9}}, "structure": {"cell": {"a": 2.905, "b": 7.815, "c": 2.912}, "sites": [["Cr", "4c", 0, 0.1453, 0.25], ["B", "4c", 0, 0.4351, 0.25]], "relaxed_in": "r²SCAN", "starting_structure": "a measured one from the Crystallography Open Database"}, "ground_state": {"method": "r²SCAN", "program": "our DFT code", "energy_above_hull_meV_per_atom": 7, "magnetic_order": "antiferromagnetic"}, "notes_on_the_results": {"notes": ["The remaining notes are on the crystal's structure and ground state.", "The crystal lies 7 meV per atom above another structure of this formula, one from the Materials Project in space group I4_1/amd.", "DFT often gives a metal weak moments that the real one lacks, so this one's may not be real."]}, "run_times": {"this_property": ["Our DFT code, r²SCAN single point with Bader charges (8 atoms, 3,456 k-points, spin-polarised): 53 s on 16 vCPUs (AMD EPYC)."]}}